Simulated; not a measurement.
{"formula": "Mg4Pd2CuAg", "space_group": "R-3m", "property": "optical response and colour of a metal", "method": {"name": "r²SCAN", "program": "dft", "known_error": "In our tests on 21 metals, its reflectance near 633 nm missed the measured one by 4 percentage points in the median, but by 19 to 28 in copper, TiN and AuAl₂, and in an earlier test by 38 in VN."}, "notes": ["The spectrum is that of independent particles, without local fields or spin–orbit coupling. The free electrons' damping isn't calculated, but taken as 0.1 eV. The transitions between bands are smeared by 0.1 eV, and their lifetimes, which would smooth peaks and dips, are left out.", "A reflectance is a flat surface's at normal incidence, and the colour is that of its mirror reflection in daylight. They and ε are means over polarisations. The film is free-standing and has that mean ε, and the sunlight is AM1.5G. The sphere is far smaller than the wavelength, and a value for a range is a mean over photon energy. The dip is the lowest clear local minimum from 390 to 750 nm, and its place is only rough.", "The lowest plasmon is taken as the first energy at which ε₁ rises through zero with an ε₂ under 2, or under 5 if that zero is sharp. The strongest peak of energy loss can lie far higher."], "structure": {"cell": {"a": 4.502, "c": 22.086}, "sites": [["Mg", "6c", 0, 0, 0.1221], ["Mg", "6c", 0, 0, 0.3725], ["Pd", "6c", 0, 0, 0.2498], ["Cu", "3a", 0, 0, 0], ["Ag", "3b", 0, 0, 0.5]], "relaxed_in": "r²SCAN", "starting_structure": "a calculated one from the Alexandria database"}, "values": {"unscreened_plasma_energy_of_free_electrons_eV": 8.11, "least_unscreened_plasma_energy_over_polarisations_eV": 7.98, "polarisation_of_plasmon_and_onset": "none, as they are those of the mean ε", "lowest_plasmon_eV": 7.98, "interband_onset_eV": null, "reflectance_percent": {"450 nm": 64, "550 nm": 57, "633 nm": 84, "650 nm": 86}, "permittivity_at_633_nm": {"ε1": -11, "ε2": 4.0}, "dip_in_reflectance": {"wavelength_nm": 530, "reflectance_percent": 55}, "interband_ε2": {"0.5 eV": 37, "0.75 eV": 26, "1 eV": 8.8, "1.25 eV": 4.3, "1.5 eV": 2.4, "2 eV": 3.3, "3 eV": 6.2, "5 eV": 3.6}, "plasmonic_quality_−ε1/ε2_at_633_nm": 2.9, "colour_CIELAB": {"L*": 84, "a*": 15, "b*": 1, "C*": 15}, "sunlight_absorbed_by_an_opaque_piece_percent": 18, "daylight_through_a_10_nm_film_percent": 47, "width_of_hyperbolic_range_eV": 0.0, "absorption_of_a_small_sphere_in_water_um2_per_um3": {"400 to 700 nm": 27, "700 to 1350 nm": 0.97}, "mean_interband_ε2_from_800_to_2500_nm": 15}, "ground_state": {"method": "r²SCAN", "program": "dft", "energy_above_hull_meV_per_atom": 24, "magnetic_order": "none"}, "notes_on_the_results": {"notes": ["The free electrons' plasma energy is 8.11 eV (8.2 across c and 8.0 along c). With the transitions between bands, the lowest plasmon lies at 7.98 eV, where the mean ε₁ rises through zero and ε₂, with the free electrons' part, is 2.0. By axis, the lowest plasmons are: 7.98 eV across c and 7.97 eV along c.", "Up to 8 eV, the mean ε₂ of the transitions between bands has local peaks of 9.5 at 2.5 eV and 4.1 at 5.2 eV. It is already over 1 at 0.3 eV, the lowest energy that is looked at, so no onset is given. A clear window, in which it stays under 1 just above the plasmon, is looked for only where the plasmon lies under 5 eV.", "Between 0.5 and 5 eV, a small sphere of it in water absorbs with its most prominent peak at 4.51 eV, where its cross-section for each volume is 131 μm² per μm³ and ε is −2.4 + 3.2i. The sphere's plasmon needs ε₁ near −3.5 and a small ε₂."]}, "run_times": {"this_property": ["r²SCAN single point with independent-particle optics (8 atoms, 500 k-points, 109 bands, k·p interpolation between the k-points): 45 s on 4 vCPUs (AMD EPYC)."]}}